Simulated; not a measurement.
{"formula": "Pa6NpN12", "space_group": "R-3", "property": "Bader charges", "method": {"name": "r²SCAN, with Bader's analysis of the density", "program": "our DFT code", "known_error": "In our tests on over 100 crystals, our DFT code's and VASP's mean charges of an element differed by 0.01 e in the median, and by about 0.3 e at most, in perchlorates, where our DFT code's match a calculation with all the electrons."}, "notes": ["Sites are numbered by element in the order of the structure's list, and are given only where an element's atoms differ by 0.05 e or more.", "A Bader charge is not an oxidation state: in a salt it's usually smaller, and in an alloy it also counts how the atoms share the space.", "Our own script averages the atoms' charges, and gives any maximum of the density on a bond between two like atoms of a non-metal or metalloid to those atoms.", "The values leave out spin–orbit coupling.", "The remaining notes are on the crystal's structure and ground state.", "Few compounds of Pa have been made, so a missing competing phase is likelier than usual.", "A partly filled 5f shell has several states in r²SCAN, and a calculation can end in one that is up to 0.1 eV per atom above the lowest, with another gap and another ranking of the magnetic orders.", "The ground state's moments on neptunium are the spins alone, without the orbital moments that spin–orbit coupling brings. The real moments on neptunium, and their order, may be quite different, or they may vanish.", "r²SCAN puts the filled 5f levels of neptunium too high and the empty ones too low, so the real gap may be much wider than r²SCAN's.", "With spin–orbit coupling a gap in r²SCAN is usually too narrow, so it needn't be nearer the real one than the gap without.", "r²SCAN can choose the wrong magnetic order, or give one to a crystal that really has none."], "caution": "The crystal's structure or ground state is in some doubt; see the notes after the results.", "values": {"mean_charges_e": {"Pa": 2.62, "Np": 2.38, "N": -1.51}, "charges_of_unlike_sites_e": {"N1": -1.55, "N2": -1.47}, "mean_basin_volumes_Å3": {"Pa": 16.4, "Np": 15.2, "N": 13.4}}, "structure": {"cell": {"a": 10.048, "c": 9.432}, "sites": [["Pa", "18f", 0.0477, 0.2558, 0.6558], ["Np", "3a", 0, 0, 0], ["N", "18f", 0.0329, 0.2252, 0.4005], ["N", "18f", 0.0401, 0.2075, 0.895]], "relaxed_in": "r²SCAN", "starting_structure": "a calculated one from the Alexandria database"}, "ground_state": {"method": "r²SCAN", "program": "our DFT code", "energy_above_hull_meV_per_atom": 0, "magnetic_order": "antiferromagnetic"}, "notes_on_the_results": {"notes": ["The remaining notes are on the crystal's structure and ground state.", "The ground state's band edges weren't searched for again with spin–orbit coupling, so its gap with that may be too wide."]}, "run_times": {"this_property": ["Our DFT code, r²SCAN single point with Bader charges (38 atoms, 80 k-points, spin-polarised): 2.2 min on 16 vCPUs (Intel Xeon)."]}}